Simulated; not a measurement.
{"reaction": "SiH2Br2 + H2O → SiH2Br(OH) + HBr", "what": "Exchange of Br in dibromosilane with H2O, in the gas", "ligands": {"OH": "hydroxo"}, "about": "Each species is calculated as one uncharged molecule in vacuum, in its lowest form found, whatever its form in a real solid, liquid or vapour. Molecules are chosen to fill series, and some have never been made.", "series": ["Exchange of X in SiH2X2 with H2O, in the gas", "Exchange of Br in SiH2Br2 with a co-reactant, in the gas"], "method": {"program": "The DFT code, in Gaussian basis sets, with all electrons and scalar relativity (X2C).", "structures": "Shapes, conformers and spins were searched with the learned potential OrbMol-v2. The lowest few of each spin were then relaxed in PBE0-D3(BJ), which also gave the harmonic vibrations. That used x2c-TZVPPall on C and H, and the energies' basis on other atoms.", "energies": "Single points on those structures, each with a search for lower electronic states, in x2c-TZVPPall (quadruple zeta from K on) with added diffuse functions, and with no counterpoise correction. Open shells are unrestricted, and so is a singlet where that lowers it. Each species has the spin that is lowest in ωB97M-V, which is the main method. ωB97M(2) is a double hybrid.", "CCSD(T)": "On restricted Hartree–Fock orbitals, in x2c-TZVPPall, plus MP2's change on going to x2c-QZVPPall with added diffuse functions. Hf to Hg instead have cc-pwCVTZ-PP and cc-pwCVQZ-PP, with core potentials. The valence is correlated, with any shells just under it, and the rest is frozen. It isn't extrapolated to a complete basis.", "thermal_terms": "An ideal gas at 1 bar, of rigid rotors with PBE0-D3(BJ)'s unscaled harmonic vibrations. The entropy of modes under about 100 cm⁻¹ is damped by Grimme's formula. Only one conformer counts, so entropies and free energies of floppy molecules are rough. All the methods share these terms, and the spin–orbit shift.", "charges_and_bond_orders": "Intrinsic charges and spin populations come from the DFT code's own form of intrinsic atomic orbitals, and bond orders are Wiberg–Mayer indices in similar orbitals.", "spin_orbit_coupling": "Only degenerate radicals' first-order lowering is counted, from their PBE0 orbitals, or for a free atom from the DFT code's built-in PBE atom."}, "check_against_measurements": "On 30 measured exchange enthalpies (nearly all the mean, per ligand, of replacing all of a centre's halides, methyls or hydrides with HF or water), ωB97M-V is off by a mean of 5 kJ/mol (11%), and passes the marks that were set beforehand. Its changes between like molecules are 19% off, and 58 of the 58 clear ones have the right sign. The other methods' mean errors are PBE0-D3(BJ) 15% on 32, r²SCAN-D4 10% on 32, ωB97M(2) 9.7%, CCSD(T) 7.6%. Cases that the two ωB97M functionals were probably fitted to don't count for those.", "check_of_the_search": "Of 139 random reactions that were searched again, with 2.5 times the effort and other random starts, 0 of 263 species and 2 of 32 saddles came out over 4 kJ/mol lower. The largest fall in a barrier was 41 kJ/mol (13%). The reaction enthalpies moved by a mean of 0.1 kJ/mol (0.04%). That leaves out 1 whose repeat hadn't ended.", "products_less_reactants": {"enthalpy_at_298_K_kJ_per_mol": {"ωB97M-V": -12.2, "PBE0-D3(BJ)": -3.8, "r²SCAN-D4": -11.8, "ωB97M(2)": -10.7, "CCSD(T)": -12.7}, "agreement": "The 5 values leave its sign open, as at least one is within 4 kJ/mol of zero. They span 9 kJ/mol, or 73% of ωB97M-V's.", "its_parts_kJ_per_mol": {"ωB97M-V electronic energy": -4.8, "spin–orbit shift": 0.0, "PBE0-D3(BJ) zero-point energy": -6.5, "heating to 298 K": -0.9}, "PBE0-D3(BJ)_entropy_at_298_K_J_per_mol_K": 7, "ωB97M-V_Gibbs_energy_at_1_bar_kJ_per_mol": {"298 K": -14, "500 K": -16, "700 K": -18}, "D3(BJ)_dispersion's_part_of_PBE0's_value_kJ_per_mol": 2.4}, "barrier": {"path": "One step, in the reactant's spin, in which one molecule of the co-reactant binds to the centre, and passes a hydrogen to the leaving ligand's donor atom. No other mechanism was searched, and one may be faster. Any complex of the two reactants isn't calculated here. Where a Lewis acid meets a base such as NH3 or H2O, the barrier from their complex can be higher by 100 kJ/mol or more.", "search": "It's the lowest found in 16 tries with the learned potential OrbMol-v2, refined in PBE0-D3(BJ). It was followed downhill to both sides in PBE0-D3(BJ) too.", "check_against_measurements": "This kind of step is unchecked, as the check had no such case. A check on 9 measured activation energies (of β-hydride elimination from alkyls of B, Al and Ga, and of the decay of SiH4, Si2H6 and GeH4) missed its marks, as only 5 gave a saddle in PBE0. With ωB97M-V added for such saddles, 9 of the same cases give one, and ωB97M-V is off by a mean of 10 kJ/mol (6.3%), and most on Si2H6, whose saddle lies under its products. Its changes between like molecules are 83% off, and too few are clear for a verdict.", "from_the_separate_reactants_to_the_saddle_without_tunnelling": {"enthalpy_at_298_K_kJ_per_mol": {"ωB97M-V": 44.9, "PBE0-D3(BJ)": 40.3, "r²SCAN-D4": 35.8, "ωB97M(2)": 49.7, "CCSD(T)": 52.4}, "agreement": "The 5 values agree on its sign. They span 17 kJ/mol, or 37% of ωB97M-V's.", "its_parts_kJ_per_mol": {"ωB97M-V electronic energy": 48.4, "spin–orbit shift": 0.0, "PBE0-D3(BJ) zero-point energy": 2.4, "heating to 298 K": -5.9}, "PBE0-D3(BJ)_entropy_at_298_K_J_per_mol_K": -148, "ωB97M-V_Gibbs_energy_at_1_bar_kJ_per_mol": {"298 K": 89, "500 K": 119, "700 K": 150}, "D3(BJ)_dispersion's_part_of_PBE0's_value_kJ_per_mol": -6.1}, "saddle_in_PBE0-D3(BJ)": {"imaginary_wavenumber_cm⁻¹": 162, "breaking": [{"bond": "O–H", "length_Å": 1.075, "order": 0.53}, {"bond": "Si–Br", "length_Å": 2.787, "order": 0.3}], "forming": [{"bond": "Br–H", "length_Å": 1.867, "order": 0.32}, {"bond": "Si–O", "length_Å": 1.774, "order": 0.55}], "moving_hydrogen's_intrinsic_charge_e": 0.35, "centre's_intrinsic_charge_e": 0.92, "atoms_Å": "Si 0.000 0.000 0.000; H -0.602 1.231 -0.514; H -0.563 -0.792 1.091; Br 1.979 0.739 0.805; Br -2.004 -1.156 -1.556; O 0.730 -1.048 -1.230; H -0.156 -1.307 -1.780; H 1.509 -0.727 -1.702"}}, "rates": {"method": "Transition-state theory for this one path, with no tunnelling or recrossing, for a free precursor molecule in 100 Pa of the co-reactant. It's capped where the step or its reverse would outrun the collisions of hard spheres 5 Å across. Where the two bind by over about 90 kJ/mol, most of the precursor can be held as their complex, and reacts more slowly than this. It's the forward rate alone, in the high-pressure limit, so a small molecule at a reactor's pressure can be far slower, and a surface far faster. The rates aren't checked against measurements, and an error of 10 kJ/mol changes one 8-fold at 300 °C. The methods share their entropies, whose error can be tenfold too, and isn't in the spread.", "200 °C": {"log10_of_the_rate_per_s": {"ωB97M-V": -2.7, "PBE0-D3(BJ)": -2.2, "r²SCAN-D4": -1.7, "ωB97M(2)": -3.3, "CCSD(T)": -3.6}, "spread_across_methods_in_powers_of_ten": 1.8, "in_ωB97M-V": {"set_by": "the saddle", "ΔH_kJ_per_mol": 44, "log10_of_the_prefactor_of_exp(−ΔH/RT)_per_s": 2.2}}, "300 °C": {"log10_of_the_rate_per_s": {"ωB97M-V": -1.8, "PBE0-D3(BJ)": -1.4, "r²SCAN-D4": -1.0, "ωB97M(2)": -2.3, "CCSD(T)": -2.5}, "spread_across_methods_in_powers_of_ten": 1.5, "in_ωB97M-V": {"set_by": "the saddle", "ΔH_kJ_per_mol": 45, "log10_of_the_prefactor_of_exp(−ΔH/RT)_per_s": 2.3}}, "400 °C": {"log10_of_the_rate_per_s": {"ωB97M-V": -1.1, "PBE0-D3(BJ)": -0.8, "r²SCAN-D4": -0.4, "ωB97M(2)": -1.5, "CCSD(T)": -1.7}, "spread_across_methods_in_powers_of_ten": 1.3, "in_ωB97M-V": {"set_by": "the saddle", "ΔH_kJ_per_mol": 45, "log10_of_the_prefactor_of_exp(−ΔH/RT)_per_s": 2.4}}}, "species": [{"species": "SiH2Br2", "name": "dibromosilane", "formula": "H2Br2Si", "spin": "singlet", "starts_relaxed": {"by the learned potential": 16, "by DFT, until clearly higher": 3}, "in_PBE0-D3(BJ)": {"bonds_to_the_centre": [{"ligand": "H", "count": 2, "distances_Å": {"Si–H": 1.475}, "bond_order": 0.91, "relaxed_force_constant_N_per_m": 294, "ligand's_intrinsic_charge_e": -0.11}, {"ligand": "Br", "count": 2, "distances_Å": {"Si–Br": 2.205}, "bond_order": 0.95, "relaxed_force_constant_N_per_m": 237, "ligand's_intrinsic_charge_e": -0.25}], "angles_degrees": {"Br–Si–Br": [111], "Br–Si–H": [108], "H–Si–H": [113]}, "centre's_charge_e": {"intrinsic": 0.72, "Bader": 2.69}, "dipole_moment_D": 1.04, "highest_filled_level_eV": -8.6, "orbital_gap_eV": 7.78, "zero_point_energy_kJ_per_mol": 50.9, "entropy_at_298_K_J_per_mol_K": 310, "strongest_harmonic_infrared_bands_[cm⁻¹,km/mol]": [[469, 100], [832, 256], [935, 101], [2258, 57], [2276, 58]], "atoms_Å": "Si 0.000 0.000 0.000; H -0.042 1.092 -0.991; H -0.880 0.251 1.157; Br 2.071 -0.198 0.731; Br -0.661 -1.856 -0.988"}}, {"species": "H2O", "name": "water", "formula": "H2O", "smiles": "O", "spin": "singlet"}, {"species": "SiH2Br(OH)", "name": "bromo(hydroxy)silane", "formula": "H3BrOSi", "spin": "singlet", "starts_relaxed": {"by the learned potential": 24, "by DFT, until clearly higher": 3}, "in_PBE0-D3(BJ)": {"bonds_to_the_centre": [{"ligand": "H", "count": 2, "distances_Å": {"Si–H": 1.473}, "bond_order": 0.91, "relaxed_force_constant_N_per_m": 298, "ligand's_intrinsic_charge_e": -0.13}, {"ligand": "Br", "count": 1, "distances_Å": {"Si–Br": 2.22}, "bond_order": 0.92, "relaxed_force_constant_N_per_m": 225, "ligand's_intrinsic_charge_e": -0.3}, {"ligand": "OH", "count": 1, "distances_Å": {"Si–O": 1.634}, "bond_order": 0.82, "relaxed_force_constant_N_per_m": 488, "ligand's_intrinsic_charge_e": -0.44}], "angles_degrees": {"Br–Si–H": [106, 109], "Br–Si–O": [111], "H–Si–H": [113], "H–Si–O": [106, 112]}, "centre's_charge_e": {"intrinsic": 1.02, "Bader": 2.87}, "dipole_moment_D": 1.36, "highest_filled_level_eV": -8.41, "orbital_gap_eV": 7.91, "zero_point_energy_kJ_per_mol": 85.2, "entropy_at_298_K_J_per_mol_K": 307, "strongest_harmonic_infrared_bands_[cm⁻¹,km/mol]": [[837, 124], [887, 359], [962, 90], [2241, 92], [3934, 110]], "atoms_Å": "Si 0.000 0.000 0.000; H 0.254 -0.973 -1.076; H -0.031 1.396 -0.489; Br -2.015 -0.391 0.846; O 1.170 -0.238 1.115; H 1.145 0.275 1.922"}}, {"species": "HBr", "name": "hydrogen bromide", "formula": "HBr", "smiles": "Br", "spin": "singlet"}], "run_times": ["search over shapes, conformers and spins, with the learned potential OrbMol-v2, 4 runs (2 to 6 atoms): 10 to 26 s each on 4 vCPUs (AMD EPYC).", "PBE0-D3(BJ) relaxations and vibrations, in the DFT code, 4 runs (2 to 6 atoms): 6 to 143 s each on 4 vCPUs (AMD EPYC).", "single points in four functionals, with PBE0's charges and bond orders, in the DFT code, 5 runs (2 to 8 atoms): 10 to 85 s each on 4 vCPUs (AMD EPYC).", "CCSD(T) in a triple-zeta basis, and MP2 in a quadruple-zeta one, in the DFT code, 2 runs (5 to 6 atoms): 16 s each on 8 vCPUs (AMD EPYC).", "CCSD(T) in a triple-zeta basis, and MP2 in a quadruple-zeta one, in the DFT code, 2 runs (2 to 3 atoms): 3 s each on 4 vCPUs (AMD EPYC).", "search for the saddle point, with the learned potential OrbMol-v2 (8 atoms): 61 s on 4 vCPUs (AMD EPYC).", "PBE0-D3(BJ) saddle search and vibrations, in the DFT code (8 atoms): 324 s on 4 vCPUs (AMD EPYC).", "CCSD(T) in a triple-zeta basis, and MP2 in a quadruple-zeta one, in the DFT code (8 atoms): 33 s on 16 vCPUs (AMD EPYC)."]}